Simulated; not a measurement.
{"formula": "Ba3Te2S", "space_group": "P-3m1", "property": "Seebeck coefficient against doping and temperature", "of": {"carriers": "electrons"}, "method": {"name": "Boltzmann equation at a constant relaxation time, on HSE06's bands with spin–orbit coupling, as our own script fitted them to its levels and r²SCAN's", "program": "The DFT code and BoltzTraP2 26.3.1", "known_error": "In our only tests with gaps over 1 eV in r²SCAN, on three oxides and TiCoSb, whose gaps reach 2.2 eV, it fell short of all 14 measured coefficients, typically by a third. Our checks add no k-points between the lines that a note describes, so a value can occasionally be off by several times what they show, above all where many bands cross near an edge, as in a supercell."}, "notes": ["Each mass is that of one parabolic band with as many electrons and the same conductivity or Seebeck coefficient.", "The values without an axis are for grains of all orientations side by side.", "While one sign of carrier conducts, the coefficient depends on how the relaxation time changes with energy, and not on its length. The second set of values has scattering in proportion to the density of states, which in doped crystals missed measurements by more, nearly always falling short, and sometimes had the wrong sign.", "The highest power factor is sought among the dopings of 10¹⁷ to 10²¹ per cm³ that give the coefficient the carriers' own sign, and leave the Fermi level within 0.5 eV of the gap.", "Doping only moves the Fermi level in the static crystal's bands, which is crude at 10²¹ per cm³. Phonon drag and polarons are left out, and whether the crystal can be so doped or so heated isn't calculated.", "The remaining notes are on the crystal's structure and ground state.", "The gap in r²SCAN+rVV10 is typically 20 to 30% too narrow, by our tests.", "With spin–orbit coupling a gap in r²SCAN+rVV10 is usually too narrow, so it needn't be nearer the real one than the gap without."], "structure": {"cell": {"a": 4.8, "c": 11.829}, "sites": [["Ba", "1a", 0, 0, 0], ["Ba", "2d", "1/3", "2/3", 0.3535], ["Te", "2d", "1/3", "2/3", 0.8234], ["S", "1b", 0, 0, 0.5]], "relaxed_in": "r²SCAN+rVV10", "starting_structure": "a calculated one from the Open Quantum Materials Database"}, "values": {"net_doping_per_cm3": [1e+18, 1e+19, 1e+20, 1e+21], "seebeck_coefficient_microvolt_per_K": {"300 K": [-491, -296, -121, -30], "600 K": [-581, -384, -195, -59], "900 K": [-634, -436, -243, -84]}, "seebeck_coefficient_with_scattering_by_density_of_states_microvolt_per_K": {"300 K": [-446, -253, -89, -16], "600 K": [-535, -338, -153, -33], "900 K": [-586, -388, -197, -52]}, "seebeck_coefficient_by_axis_microvolt_per_K": {"a": {"300 K": [-491, -295, -121, -30], "600 K": [-581, -384, -195, -60], "900 K": [-634, -436, -243, -87]}, "c": {"300 K": [-492, -296, -122, -30], "600 K": [-581, -384, -195, -56], "900 K": [-633, -435, -242, -78]}}, "conductivity_over_relaxation_time_1e18_per_ohm_m_s": {"300 K": [0.071, 0.71, 7.0, 63], "600 K": [0.069, 0.69, 6.8, 62], "900 K": [0.067, 0.67, 6.6, 61]}, "conductivity_over_relaxation_time_by_axis_1e18_per_ohm_m_s": {"a": {"300 K": [0.072, 0.72, 7.1, 63], "600 K": [0.07, 0.7, 6.9, 63], "900 K": [0.068, 0.68, 6.7, 62]}, "c": {"300 K": [0.069, 0.69, 6.8, 61], "600 K": [0.067, 0.67, 6.6, 60], "900 K": [0.065, 0.65, 6.5, 58]}}, "undoped_seebeck_coefficient_microvolt_per_K": {"900 K": -568}, "undoped_seebeck_coefficient_with_scattering_by_density_of_states_microvolt_per_K": {"900 K": -354}, "undoped_seebeck_coefficient_by_axis_microvolt_per_K": {"a": {"900 K": -436}, "c": {"900 K": -916}}, "undoped_conductivity_over_relaxation_time_1e18_per_ohm_m_s": {"900 K": 2.3e-05}, "undoped_conductivity_over_relaxation_time_by_axis_1e18_per_ohm_m_s": {"a": {"900 K": 2.5e-05}, "c": {"900 K": 1.9e-05}}, "undoped_carriers_of_each_sign_per_cm3": {"900 K": 240000000000000.0}, "fermi_level_above_the_conduction_band_bottom_eV": {"300 K": [-0.08, -0.02, 0.07, 0.35], "600 K": [-0.22, -0.1, 0.04, 0.34], "900 K": [-0.38, -0.2, 0.0, 0.33]}, "conductivity_mass_in_electron_masses": {"300 K": [0.4, 0.4, 0.4, 0.45], "600 K": [0.41, 0.41, 0.41, 0.46], "900 K": [0.42, 0.42, 0.42, 0.47]}, "seebeck_mass_in_electron_masses": {"300 K": [0.98, 0.98, 0.98, 1.0], "600 K": [0.99, 0.99, 0.99, 0.99], "900 K": [0.99, 0.99, 0.99, 0.98]}, "highest_power_factor_over_relaxation_time_1e10_W_per_m_K2_s": {"300 K": 10, "600 K": 28, "900 K": 50}, "doping_at_that_power_factor_per_cm3": {"300 K": 9e+19, "600 K": 2e+20, "900 K": 4e+20}, "seebeck_coefficient_at_that_power_factor_microvolt_per_K": {"300 K": -131, "600 K": -137, "900 K": -142}, "gap_of_these_bands_eV": 2.02}, "ground_state": {"method": "r²SCAN+rVV10", "program": "dft", "energy_above_hull_meV_per_atom": 28, "magnetic_order": "none"}, "notes_on_the_results": {"notes": ["The bands are r²SCAN's, corrected by a fit to HSE06's own levels at 38 k-points. Near the edges the fit misses a point that is left out of it by about 1 meV, on average.", "The bands have a gap of 2.02 eV, against a gap of 1.68 eV in r²SCAN with spin–orbit coupling.", "Within 0.3 eV of their bottom, the conduction bands have minima at M (3 valleys). Valleys with a barrier of under 15 meV between them count as one. Where two bands cross, the interpolation can make the crossing look like a valley.", "The sums count the calculated bands' states within 1.2 eV of the band edges, with BoltzTraP2's limit on the Fermi function's argument (fd._FD_XMAX) set to 60. For the second set, our script finds the mean squared velocity at each energy in bins of 0.005 meV, on up to eight randomly shifted k-meshes.", "BoltzTraP2 interpolated the bands from 469 k-points that symmetry leaves distinct, and misses further points near the edges by about 1 meV. The crystal's lattice planes lie up to 11.8 Å apart, so each k-point near a band edge was put on a line of 12 across the zone, at right angles to those planes. As a check, the sums were repeated with lines of half as many, and with a Fourier series that is smoother from one line to the next, each time with other random shifts. That changes the given tables of Seebeck coefficients and conductivities by 2% or less, with a coefficient's size taken as at least 86 μV/K and at most 500.", "The undoped values hang on the gap, and the coefficient above all on the assumption that electrons and holes have the same relaxation time. At 900 K they hold only for a perfect crystal, since a real one's defects can outnumber so few carriers. At 300 and 600 K so few carriers cross the gap that they aren't given."]}, "run_times": {"this_property": ["r²SCAN single point, 2 runs (6 atoms): 7 s (50 k-points) and 9 s (243 k-points) on 4 vCPUs (AMD EPYC).", "r²SCAN single point with band energies, 2 runs (6 atoms, 50 k-points): 7 s (bands at 20 k-points) and 9 s (bands at 52 k-points) on 4 vCPUs (AMD EPYC).", "r²SCAN+SOC single point with band energies, 3 runs (6 atoms, 50 k-points): from 9 s (bands at 31 k-points) to 20 s (bands at 116 k-points) on 16 vCPUs (AMD EPYC), summing to 47 s.", "r²SCAN+SOC single point with band energies (6 atoms, 50 k-points, bands at 7 k-points): 21 s on 4 vCPUs (Intel Xeon).", "Gaussian-process model of a hybrid's correction to the bands, 3 runs: 1 s each on 4 vCPUs (Intel Xeon), summing to 3 s.", "HSE06+SOC single point with band energies, 2 runs (6 atoms, 36 k-points, light settings): 78 s (bands at 18 k-points) and 1.7 min (bands at 13 k-points) on 16 vCPUs.", "r²SCAN+SOC single point with band energies, 2 runs (6 atoms, 50 k-points): 49 s (bands at 146 k-points) and 50 s (bands at 145 k-points) on 16 vCPUs (Intel Xeon).", "BoltzTraP2, band interpolation and Boltzmann transport, 3 runs (6 atoms, 7 bands): from 13 s (469 irreducible k-points) to 15 s (364 irreducible k-points) on 4 vCPUs (Intel Xeon), summing to 42 s.", "BoltzTraP2, band interpolation and search for valleys (6 atoms, 7 bands, 184 irreducible k-points): 3 s on 4 vCPUs (Intel Xeon).", "Together these used 93 vCPU-minutes."]}}